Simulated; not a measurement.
{"formula": "FeSi2", "space_group": "Cmce", "property": "sound speeds, the Debye temperature, and rough estimates of the thermal conductivity", "method": {"name": "Christoffel's equation for sound, starting from the crystal as relaxed in PBE", "program": "dft", "run_in": "PBE", "by_quantity": ["Debye temperature, longitudinal speed of sound, transverse speed of sound: PBE, from the elastic constants"], "in_general": "The elastic constants, from strained cells in the ground state's own method, give the speeds and the Debye temperature. Cahill's model gives the conductivity of a glass, and Slack's formula a rough one for the crystal, with no scattering calculated and the anharmonicity guessed from Poisson's ratio. In our test on 51 measured crystals, with r²SCAN's elastic constants, Slack's was typically off by a factor of 2.6, either way. The ground state's own program gives the stresses. Our own scripts fit the elastic constants to them, and apply the published formulas."}, "structure": {"cell": {"a": 9.873, "b": 7.77, "c": 7.817}, "sites": [["Fe", "8d", 0.2165, 0, 0], ["Fe", "8f", 0, 0.1924, 0.1875], ["Si", "16g", 0.1265, 0.0449, 0.7268], ["Si", "16g", 0.1282, 0.2262, 0.4501]], "relaxed_in": "PBE", "starting_structure": "a measured one from the Crystallography Open Database"}, "values": {"longitudinal_sound_speed_of_a_polycrystal_in_km/s": 8.42, "shear_sound_speed_of_a_polycrystal_in_km/s": 5.09, "Debye_mean_of_the_sound_speeds_in_km/s": 5.62, "highest_sound_speed_in_any_direction_in_km/s": 8.71, "lowest_sound_speed_in_any_direction_in_km/s": 4.92, "acoustic_impedance_of_a_polycrystal_in_MRayl": 41.8, "Debye_temperature_from_the_elastic_constants_in_K": 722, "least_lattice_thermal_conductivity_at_300_K_by_Cahill's_model_in_W/(m_K)": 1.42, "lattice_thermal_conductivity_at_300_K_by_Slack's_formula_in_W/(m_K)": 23.9}, "notes_on_the_results": {"notes": ["Sound, from the elastic constants by the DFT code's PBE: in a polycrystal 8.42 km/s lengthwise and 5.09 in shear, from a bulk modulus of 181 GPa, a shear modulus of 129 GPa and a density of 4.96 g/cm³. Its acoustic impedance is 41.8 MRayl.", "The three waves' speeds in km/s are 8.16, 5.03 and 4.92 along a; 8.68, 5.20 and 5.03 along b; 8.61, 5.20 and 4.92 along c. Over all directions they range from 4.92 to 8.71.", "Debye temperature: 722 K, from a mean speed of 5.62 km/s, which is over the single crystal's directions and weights the slowest waves most.", "Cahill's model gives 1.42 W/(m K) at 300 K for the conductivity that its lattice would have as a glass, which is roughly the least that it could have.", "Slack's formula gives 24 W/(m K) at 300 K, for 24 atoms in the primitive cell and a Grüneisen parameter of 1.33, which is only guessed from Poisson's ratio, 0.21. No scattering of phonons was calculated."]}, "run_times": {"this_calculation": ["PBE relaxation in a fixed cell for the elastic constants, 6 runs (24 atoms, 192 k-points, 4 steps): 18 to 55 s each on 16 vCPUs, summing to 3.9 min."]}}